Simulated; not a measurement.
{"formula": "SrCa3Pt8", "space_group": "R3m", "property": "electric field gradients and quadrupole couplings", "method": {"name": "r²SCAN", "program": "dft", "known_error": "These runs use's own PAW data, which differ from the ground state's."}, "notes": ["The gradients are for atoms at rest. Vzz is the tensor's principal value of largest size. A coupling is the size of eQVzz/h, for the isotope's tabulated quadrupole moment Q (Stone, IAEA, INDC(NDS)-0833, 2021). A site's number counts its element's sites in the structure's order.", "Spin–orbit coupling is left out, which can move the gradients at and beside Pt. In our tests it moved some heavy elements' by next to nothing, and Bi's in Bi₂Se₃ by over half."], "caution": "Some of these results are doubtful; see the notes after them.", "structure": {"cell": {"a": 5.441, "c": 26.665}, "sites": [["Sr", "3a", 0, 0, 0], ["Ca", "3a", 0, 0, 0.1258], ["Ca", "3a", 0, 0, 0.4996], ["Ca", "3a", 0, 0, 0.6238], ["Pt", "3a", 0, 0, 0.3122], ["Pt", "3a", 0, 0, 0.8125], ["Pt", "9b", 0.1661, 0.8339, 0.3969], ["Pt", "9b", 0.1675, 0.8325, 0.8946]], "relaxed_in": "r²SCAN", "starting_structure": "a calculated one from the Alexandria database"}, "values": {"sites": {"Sr": {"Vzz_1e21_V_per_m2": 0.0}, "Ca1": {"Vzz_1e21_V_per_m2": 0.13, "asymmetry": 0.0, "isotope": "43Ca", "quadrupole_coupling_size_MHz": 0.128, "highest_NQR_line_MHz": 0.027}, "Ca2": {"Vzz_1e21_V_per_m2": -0.06, "asymmetry": 0.0, "isotope": "43Ca", "quadrupole_coupling_size_MHz": 0.064, "highest_NQR_line_MHz": 0.014}, "Ca3": {"Vzz_1e21_V_per_m2": -0.07, "asymmetry": 0.0, "isotope": "43Ca", "quadrupole_coupling_size_MHz": 0.07, "highest_NQR_line_MHz": 0.015}, "Pt1": {"Vzz_1e21_V_per_m2": -28.9, "asymmetry": 0.0, "Vzz_axis": "along c"}, "Pt2": {"Vzz_1e21_V_per_m2": -22.9, "asymmetry": 0.0, "Vzz_axis": "along c"}, "Pt3": {"Vzz_1e21_V_per_m2": -25.9, "asymmetry": 0.12, "Vzz_axis": "at 35° to its shortest bond (to Pt)"}, "Pt4": {"Vzz_1e21_V_per_m2": -25.8, "asymmetry": 0.12, "Vzz_axis": "at 34° to its shortest bond (to Pt)"}}}, "ground_state": {"method": "r²SCAN", "program": "dft", "energy_above_hull_meV_per_atom": 4, "magnetic_order": "none"}, "notes_on_the_results": {"notes": ["By Löwdin's projections in the DFT code, Pt1's d orbitals hold 9.06 electrons, and dxy + dx²−y² − (dxz + dyz)/2 − dz² is +0.15, with z along the axis of Vzz; Pt3's d orbitals hold 9.04 electrons, and dxy + dx²−y² − (dxz + dyz)/2 − dz² is +0.17, with z along the axis of Vzz; Pt4's d orbitals hold 9.04 electrons, and dxy + dx²−y² − (dxz + dyz)/2 − dz² is +0.16, with z along the axis of Vzz. These counts move charge from anions to cations, so they compare only between sites with like neighbours, and to about 0.03 electron. A positive imbalance makes Vzz more positive, but uneven p orbitals, which aren't counted, often outweigh it.", "At Sr, Vzz is under 0.005 in size, and is counted as zero.", "The gradient at Pt1, Pt2, Pt3 and Pt4 is what is left of large parts that cancel.", "At Ca1, Ca2 and Ca3, a coarser mesh of k-points may change the gradient by up to a quarter, or by 0.04 × 10²¹ V/m² where it is small.", "We haven't compared a gradient at Pt1, Pt2, Pt3 and Pt4 with measurement, so the known error doesn't cover it."]}, "run_times": {"this_property": ["r²SCAN single point with electric field gradients (12 atoms, 864 k-points): 2.6 min on 4 vCPUs (Intel Xeon).", "r²SCAN single point with electric field gradients on a coarser k-mesh as a check (12 atoms, 500 k-points): 65 s on 4 vCPUs (Intel Xeon).", "r²SCAN single point (12 atoms, 500 k-points): 55 s on 4 vCPUs (AMD EPYC).", "Together these used 18 vCPU-minutes."]}}